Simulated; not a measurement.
{"property": "hyperfine couplings of a paramagnetic defect, as ESR and ENDOR would see them", "host": "α-Al₂O₃", "formula": "Al2O3", "defect": "Ca on a site of Al next to Si on a site of Al", "symbol": "Ca_Al–Si_Al", "charge": 1, "spin_S": "1/2", "method": "Every coupling is calculated by DFT, and not measured, in the plane-wave PAW program VASP 6.6.1 (a patched build), with the tensors as in Szász, Hornos, Marsman and Gali (Phys. Rev. B 88, 075202). Each is under its method's name: the screened hybrid HSE06; DD-PBE0, an unscreened hybrid with a share of 1/ε∞ = 0.322 of exact exchange (with ε∞ from r²SCAN in our DFT code); the meta-GGA r²SCAN; or the GGA PBEsol. With less exact exchange a trapped carrier tends to spread further. The cell has 190 sites, on r²SCAN's lattice from our DFT code, with the Γ point alone, a cutoff of 400 eV and the PAW files Al_GW, Ca_sv_GW, O and Si_GW. The starting structure and the spin came from an earlier search over sites, shapes and spins, in r²SCAN and HSE06 in our DFT code. HSE06 relaxed it at that spin, aiming at forces under 0.05 eV/Å. Each method was then made self-consistent at that one structure and spin, from HSE06's orbitals. The contact term includes VASP's perturbative term for the core's polarisation at O, which VASP finds with a GGA's potential in every method. It leaves out the frozen core's polarisation at Al, Ca and Si. The calculation is scalar-relativistic, with no spin–orbit coupling, and so has no g shift and no orbital term. It has no vibrations either. Nuclear spins, moments and abundances are from EasySpin's table, after Stone (IAEA INDC(NDS)-0658 and 0650).", "lab_check": "For nuclei other than transition-metal guests' own, the method passed its check against 73 measured couplings of 45 centres: HSE06's median error in a coupling's size was 7%, with 65 within 30%. DD-PBE0's was 7%, r²SCAN's 10% and PBEsol's 19%. HSE06's median error in 16 measured quadrupole couplings' sizes was 8%, and 58 of 71 centres had the point group of their source's model. Signs weren't checked, and many of the measured values were read from abstracts or from others' tables. Another 8 measured centres have no finished calculation.", "known_error": "In tests in HSE06 on a few centres, the largest coupling of the atom with the most spin changed by up to 7% in a cell twice as large (5 centres, in SiC, AlN, Si₃N₄ and HfO₂), by up to 3% with a higher cutoff and finer grids (9 centres), and by under 1% when relaxed further (10). In the first two of those tests, weaker couplings changed by up to 11% and 6%. All of those were at the Γ point. For five more centres in smaller cells of InGaZnO₄, In₂O₃ and ZnO, three of them at a mean-value point, the higher cutoff and finer grids changed none by over 4%. In narrower gaps the spin reaches further, and the errors are larger: for Se⁺ in Si, in PBEsol, 512 sites on a mesh changed the nearest Si's coupling by about 20%, and a weaker one by over a factor of two. Each PAW file was tested on a few small radicals or free ions, against all-electron X2C in PySCF in the same functional, with the coupling's operator by our own code. Each isotope below has VASP's error in a for the worst test with s-like spin, and for the worst with pure p or d spin, whose a comes from polarisation alone, where there was such a test. Those errors are percentages of the all-electron HSE06 value, and a positive one lies on the side away from zero. With p or d spin, much of r²SCAN's and PBEsol's difference from HSE06 in a is this error in the core's treatment, so b and the atoms' spins compare the functionals more fairly. The field gradients weren't tested in that way. Quadrupole couplings of B, Zn, Ga, Ge and In may be somewhat off. Searching 61 defects again, with three times the random moves, found a lower state at 7 of their 183 stable charges (4%).", "definitions": "Couplings are for H = S·A·I, with the state's whole spin S, and include the sign of the isotope's magnetic moment. The isotropic part a is the contact term. The axial part b is half of the dipolar principal value of largest size, so an axial tensor has a + 2b along its axis and a − b across it. At g = 2, 28.0 MHz splits a line by 1 mT. Vzz is the electric field gradient's principal value of largest size, and η is |Vxx − Vyy|/|Vzz|. In the methods other than HSE06, b and Vzz are from the principal values whose axes lie nearest to HSE06's. An atom's spin is the net spin, in electrons, of all the space that is nearer to it than to any other atom, so a vacancy's is shared among its neighbours. The parts by angular momentum are those within its PAW sphere, which misses much of a diffuse orbital and can take in some of a neighbour's. Places are in Å from the defect's middle. They and the axes are in the Cartesian frame of the primitive cell below. A small v is a vacancy.", "notes": ["The quadrupole coupling of Al may be somewhat too small, through its PAW file."], "structure_in_HSE06": {"in_words": "One Si lies on a 6-fold site of Al, with 6 O at 1.80 to 1.84 Å. One Ca lies 0.38 Å from a 6-fold site of Al, with 6 O at 2.06 to 2.36 Å. Those two atoms are 2.91 Å apart.", "atoms_as_element_x_y_z_spin": ["Si -0.04 0.00 -1.45 0.00", "Ca 0.04 0.00 1.45 0.01", "O -0.90 1.30 -2.37 0.00", "O 1.51 0.09 -2.38 0.00", "O -0.74 -1.40 -2.37 0.00", "O -1.49 -0.03 -0.35 0.00", "O 0.67 1.28 -0.36 0.00", "O 0.73 -1.26 -0.36 0.00", "O -0.92 1.75 1.95 0.00", "O -1.13 -1.63 1.96 0.00", "O 2.10 -0.19 1.98 0.42", "O 3.86 -1.36 1.83 0.50"]}, "spin_on_all_atoms_by_element": {"HSE06": {"Al": -0.02, "Ca": 0.01, "O": 1.0, "Si": 0.0}, "DD-PBE0": {"Al": -0.02, "Ca": 0.01, "O": 1.0, "Si": 0.0}, "r²SCAN": {"Al": -0.01, "Ca": 0.01, "O": 1.0, "Si": 0.0}, "PBEsol": {"Al": -0.01, "Ca": 0.02, "O": 0.99, "Si": 0.0}}, "isotopes": {"⁴³Ca": {"I": "7/2", "γ/2π_MHz/T": -2.869, "Q_barn": -0.0408, "natural_abundance_percent": 0.135, "tests_on_radicals": {"with s-like spin": {"all_electron_a_in_HSE06_MHz": -299, "VASP's_error_percent": {"HSE06": 2, "r²SCAN": 3, "PBEsol": 3}}, "VASP's_error_in_b_in_HSE06_percent": -3}}, "²⁹Si": {"I": "1/2", "γ/2π_MHz/T": -8.465, "natural_abundance_percent": 4.6832, "tests_on_radicals": {"with s-like spin": {"all_electron_a_in_HSE06_MHz": -416, "VASP's_error_percent": {"HSE06": 1, "r²SCAN": -5, "PBEsol": 2}}, "with pure p spin": {"all_electron_a_in_HSE06_MHz": -145, "VASP's_error_percent": {"HSE06": 3, "r²SCAN": -15, "PBEsol": 8}}, "VASP's_error_in_b_in_HSE06_percent": -1}}, "¹⁷O": {"I": "5/2", "γ/2π_MHz/T": -5.774, "Q_barn": -0.0256, "natural_abundance_percent": 0.038, "tests_on_radicals": {"with s-like spin": {"all_electron_a_in_HSE06_MHz": -275, "VASP's_error_percent": {"HSE06": 3, "r²SCAN": 15, "PBEsol": 6}}, "with pure p spin": {"all_electron_a_in_HSE06_MHz": -58.8, "VASP's_error_percent": {"HSE06": 5, "r²SCAN": 69, "PBEsol": 19}}, "VASP's_error_in_b_in_HSE06_percent": 2}}, "²⁷Al": {"I": "5/2", "γ/2π_MHz/T": 11.103, "Q_barn": 0.1466, "natural_abundance_percent": 100.0, "tests_on_radicals": {"with s-like spin": {"all_electron_a_in_HSE06_MHz": 640, "VASP's_error_percent": {"HSE06": -1, "r²SCAN": -5, "PBEsol": 0}}, "with pure p spin": {"all_electron_a_in_HSE06_MHz": -118, "VASP's_error_percent": {"HSE06": 4, "r²SCAN": 11, "PBEsol": -4}}, "VASP's_error_in_b_in_HSE06_percent": 0}}}, "about_the_shells": "No symmetry was imposed on the runs. The approximate point group has those of the crystal's operations that keep the nearby atoms within 0.07 Å (0.2 Å in a flexible network, if its bonds match), and the main spins and their couplings within 15%, in HSE06 or on a mesh if one was run. Spins and tensors are averaged over it, since the supercell and its k-point often have less symmetry than the defect. Where they split like nuclei by more than that, the group found is too low. A shell is the nuclei of one element that lie about as far from the defect's middle and whose principal values match within about 5% of the largest, by symmetry or by chance. Its values are their mean, and its place, neighbours and axis are those of one of them. Only the defect's own atoms, those with the most spin and the most strongly coupled are given, and none that lies nearly as close to the defect's image in the next cell. The values are for one frozen structure, whose spin can be gathered on fewer atoms than ESR finds. A real centre that hops or tunnels between like distortions shows their average, and one on another of the host's sites may differ.", "approximate_point_group": "C1", "shells": [{"nucleus": "⁴³Ca", "count": 1, "role": "the defect's own", "place_Å": "0.04 0.00 1.45", "from_the_nearest_atom_with_the_most_spin_Å": 4.07, "neighbours": "6 O at 2.06 to 2.36 Å", "spin_on_each_atom": {"HSE06": 0.015, "DD-PBE0": 0.015, "r²SCAN": 0.015, "PBEsol": 0.017}, "spin_in_its_sphere_in_HSE06": {"s": 0.003, "p": 0.006, "d": 0.009}, "isotropic_a_MHz": {"HSE06": -12.1, "DD-PBE0": -12.7, "r²SCAN": -10.2, "PBEsol": -5.47}, "axial_b_MHz": {"HSE06": -3.48, "DD-PBE0": -3.38, "r²SCAN": -3.73, "PBEsol": -4.07}, "principal_values_in_HSE06_MHz": [-19.1, -8.65, -8.64], "axis_of_b_in_HSE06": "0.95 0.00 0.31", "quadrupole_coupling_eQVzz/h_MHz": {"HSE06": -5.04, "DD-PBE0": -5.08, "r²SCAN": -4.97, "PBEsol": -4.8}, "η_in_HSE06": 0.58}, {"nucleus": "²⁹Si", "count": 1, "role": "the defect's own", "place_Å": "-0.04 0.00 -1.45", "from_the_nearest_atom_with_the_most_spin_Å": 5.28, "neighbours": "6 O at 1.80 to 1.84 Å", "spin_on_each_atom": {"HSE06": 0.0, "DD-PBE0": 0.0, "r²SCAN": 0.0, "PBEsol": 0.0}, "isotropic_a_MHz": {"HSE06": 0.21, "DD-PBE0": 0.17, "r²SCAN": 0.5, "PBEsol": 0.69}, "axial_b_MHz": {"HSE06": -0.14, "DD-PBE0": -0.14, "r²SCAN": -0.14, "PBEsol": -0.12}, "principal_values_in_HSE06_MHz": [0.38, 0.33, -0.07], "axis_of_b_in_HSE06": "0.59 -0.09 0.80"}, {"nucleus": "¹⁷O", "count": 1, "role": "the one with the most spin in HSE06", "place_Å": "3.86 -1.36 1.83", "neighbours": "4 Al at 1.87 to 2.18 Å and 1 O at 2.12 Å", "spin_on_each_atom": {"HSE06": 0.497, "DD-PBE0": 0.514, "r²SCAN": 0.451, "PBEsol": 0.401}, "spin_in_its_sphere_in_HSE06": {"s": 0.011, "p": 0.425}, "isotropic_a_MHz": {"HSE06": -60.1, "DD-PBE0": -66.6, "r²SCAN": -79.6, "PBEsol": -36.0}, "core's_part_of_a_in_HSE06_MHz": 68.9, "axial_b_MHz": {"HSE06": -81.8, "DD-PBE0": -84.8, "r²SCAN": -74.8, "PBEsol": -64.5}, "principal_values_in_HSE06_MHz": [-224, 21.8, 21.6], "axis_of_b_in_HSE06": "0.76 -0.55 -0.34", "quadrupole_coupling_eQVzz/h_MHz": {"HSE06": -8.48, "DD-PBE0": -8.89, "r²SCAN": -7.43, "PBEsol": -6.18}, "η_in_HSE06": 0.4}, {"nucleus": "¹⁷O", "count": 1, "place_Å": "2.10 -0.19 1.98", "from_the_nearest_atom_with_the_most_spin_Å": 2.12, "neighbours": "3 Al at 1.86 to 1.94 Å, 1 O at 2.12 Å and 1 Ca at 2.13 Å", "spin_on_each_atom": {"HSE06": 0.422, "DD-PBE0": 0.427, "r²SCAN": 0.401, "PBEsol": 0.363}, "spin_in_its_sphere_in_HSE06": {"s": 0.011, "p": 0.365}, "isotropic_a_MHz": {"HSE06": -71.0, "DD-PBE0": -77.0, "r²SCAN": -84.6, "PBEsol": -47.7}, "core's_part_of_a_in_HSE06_MHz": 59.1, "axial_b_MHz": {"HSE06": -70.9, "DD-PBE0": -72.1, "r²SCAN": -67.3, "PBEsol": -58.8}, "principal_values_in_HSE06_MHz": [-213, -0.34, 0.23], "axis_of_b_in_HSE06": "0.94 -0.34 -0.02", "quadrupole_coupling_eQVzz/h_MHz": {"HSE06": -6.46, "DD-PBE0": -6.65, "r²SCAN": -5.78, "PBEsol": -4.76}, "η_in_HSE06": 0.28}, {"nucleus": "²⁷Al", "count": 1, "place_Å": "2.33 -1.41 3.37", "from_the_nearest_atom_with_the_most_spin_Å": 2.18, "neighbours": "6 O at 1.80 to 2.18 Å", "spin_on_each_atom": {"HSE06": -0.007, "DD-PBE0": -0.008, "r²SCAN": -0.005, "PBEsol": -0.002}, "spin_in_its_sphere_in_HSE06": {"s": -0.003, "p": -0.004, "d": -0.001}, "isotropic_a_MHz": {"HSE06": -23.5, "DD-PBE0": -26.2, "r²SCAN": -18.2, "PBEsol": -14.2}, "axial_b_MHz": {"HSE06": 0.47, "DD-PBE0": 0.55, "r²SCAN": 0.32, "PBEsol": 0.07}, "principal_values_in_HSE06_MHz": [-24.2, -23.6, -22.5], "axis_of_b_in_HSE06": "-0.47 0.73 -0.50", "quadrupole_coupling_eQVzz/h_MHz": {"HSE06": -6.88, "DD-PBE0": -6.88, "r²SCAN": -6.79, "PBEsol": -6.94}, "η_in_HSE06": 0.82}, {"nucleus": "²⁷Al", "count": 1, "place_Å": "2.37 -1.40 0.49", "from_the_nearest_atom_with_the_most_spin_Å": 2.0, "neighbours": "6 O at 1.80 to 2.01 Å", "spin_on_each_atom": {"HSE06": -0.007, "DD-PBE0": -0.008, "r²SCAN": -0.006, "PBEsol": -0.005}, "spin_in_its_sphere_in_HSE06": {"s": -0.002, "p": -0.003, "d": -0.002}, "isotropic_a_MHz": {"HSE06": -14.8, "DD-PBE0": -15.9, "r²SCAN": -12.8, "PBEsol": -12.0}, "axial_b_MHz": {"HSE06": 0.57, "DD-PBE0": 0.52, "r²SCAN": 0.59, "PBEsol": 0.64}, "principal_values_in_HSE06_MHz": [-15.9, -14.8, -13.7], "quadrupole_coupling_eQVzz/h_MHz": {"HSE06": -4.43, "DD-PBE0": -4.48, "r²SCAN": -4.27, "PBEsol": -4.29}, "η_in_HSE06": 0.68}, {"nucleus": "²⁷Al", "count": 1, "place_Å": "4.77 0.07 1.03", "from_the_nearest_atom_with_the_most_spin_Å": 1.87, "neighbours": "6 O at 1.85 to 1.99 Å", "spin_on_each_atom": {"HSE06": -0.004, "DD-PBE0": -0.005, "r²SCAN": -0.004, "PBEsol": -0.003}, "spin_in_its_sphere_in_HSE06": {"s": -0.001, "p": -0.003, "d": -0.001}, "isotropic_a_MHz": {"HSE06": -11.9, "DD-PBE0": -12.5, "r²SCAN": -11.6, "PBEsol": -9.92}, "axial_b_MHz": {"HSE06": 0.76, "DD-PBE0": 0.76, "r²SCAN": 0.65, "PBEsol": 0.61}, "principal_values_in_HSE06_MHz": [-13.0, -12.4, -10.4], "axis_of_b_in_HSE06": "0.70 0.59 -0.41", "quadrupole_coupling_eQVzz/h_MHz": {"HSE06": -1.34, "DD-PBE0": -1.36, "r²SCAN": -1.31, "PBEsol": -1.43}, "η_in_HSE06": 0.7}, {"nucleus": "¹⁷O", "count": 1, "place_Å": "6.36 -2.63 1.93", "from_the_nearest_atom_with_the_most_spin_Å": 2.8, "neighbours": "4 Al at 1.84 to 1.98 Å", "spin_on_each_atom": {"HSE06": 0.022, "DD-PBE0": 0.02, "r²SCAN": 0.029, "PBEsol": 0.034}, "spin_in_its_sphere_in_HSE06": {"s": 0.001, "p": 0.02}, "isotropic_a_MHz": {"HSE06": -3.4, "DD-PBE0": -3.69, "r²SCAN": -4.71, "PBEsol": -2.09}, "core's_part_of_a_in_HSE06_MHz": 3.29, "axial_b_MHz": {"HSE06": -4.18, "DD-PBE0": -3.8, "r²SCAN": -5.23, "PBEsol": -5.58}, "principal_values_in_HSE06_MHz": [-11.8, 0.8, 0.75], "axis_of_b_in_HSE06": "0.92 -0.34 0.22", "quadrupole_coupling_eQVzz/h_MHz": {"HSE06": 2.23, "DD-PBE0": 2.27, "r²SCAN": 2.01, "PBEsol": 1.9}, "η_in_HSE06": 0.6}], "agreement_between_methods": {"about": "Each is against HSE06. The overlap is 1 − Σ|s − s′|/Σ(|s| + |s′|) over all atoms, and is 1 where their spins are the same. The counts and the mean are over the shells above that have a principal value of 5 MHz or more in HSE06, and the mean is of the changes' sizes, in the principal value whose axis lies nearest to that of HSE06's largest.", "DD-PBE0": {"overlap_of_the_atoms'_spins": 0.98, "shells_with_the_same_sign_of_a": "7 of 7", "same_strongest_shell": true, "mean_change_in_the_largest_principal_value_percent": 5}, "r²SCAN": {"overlap_of_the_atoms'_spins": 0.93, "shells_with_the_same_sign_of_a": "7 of 7", "same_strongest_shell": true, "mean_change_in_the_largest_principal_value_percent": 11}, "PBEsol": {"overlap_of_the_atoms'_spins": 0.85, "shells_with_the_same_sign_of_a": "7 of 7", "same_strongest_shell": false, "mean_change_in_the_largest_principal_value_percent": 23}}, "host_crystal": {"space_group": "R-3c", "primitive_cell_Å": ["-4.7596 0.0000 0.0000", "2.3798 -4.1219 0.0000", "-2.3798 1.3740 4.3321"], "supercell_matrix": [[-2, -3, -1], [0, 2, -1], [3, 0, -1]], "nearest_image_Å": 12.7}, "run_times": ["a rough start in PBEsol or PBEsol+U, an HSE06 relaxation, and the couplings in HSE06 and then in the three other methods, in VASP (190 atoms): 4,380 s on 16 vCPUs (AMD EPYC)."]}